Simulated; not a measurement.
{"formula": "C12H14ClN5O4", "space_group": "P-1", "property": "spin–orbit splittings at the band edges", "method": {"name": "r²SCAN with spin–orbit coupling", "program": "dft", "known_error": "In our tests on 11 semiconductors with no atom heavier than tellurium, r²SCAN's split-off energies were typically 5% under the measured ones (in Carrier and Wei, arXiv:cond-mat/0403409), while its gaps are usually too narrow, and its spin splittings have had only one test against measurement (Sakano et al., arXiv:1205.3005)."}, "notes": ["The bands, and so the gap, were made self-consistent with spin–orbit coupling, with no atom moved.", "The crystal has an inversion, which with time reversal keeps every level twofold, so no band's spins are split.", "Coordinates of k are in the reciprocal axes of the conventional cell.", "The remaining notes are on the crystal's structure and ground state.", "In a crystal of molecules, the gap in r²SCAN+rVV10 was typically 35 to 45% narrower than by G₀W₀ in our tests."], "structure": {"cell": {"a": 5.128, "b": 10.78, "c": 12.704, "alpha": 73.11, "beta": 87.52, "gamma": 77.88}, "sites": [["C", "2i", -0.0121, 0.1479, 0.4143], ["C", "2i", 0.1298, 0.3885, 0.7408], ["C", "2i", 0.2195, 0.0273, 0.2996], ["C", "2i", 0.2371, 0.6398, 0.0297], ["C", "2i", 0.2363, 0.1497, 0.8607], ["C", "2i", 0.3407, 0.3729, 0.4872], ["C", "2i", 0.4044, 0.4729, 0.8027], ["C", "2i", 0.4307, 0.456, 0.1673], ["C", "2i", 0.4434, 0.3397, 0.8675], ["C", "2i", 0.4631, 0.7998, 0.3586], ["C", "2i", 0.4793, 0.9371, 0.284], ["C", "2i", 0.4846, 0.0562, 0.8377], ["H", "2i", -0.025, 0.3709, 0.6951], ["H", "2i", 0.0423, 0.7561, 0.6479], ["H", "2i", 0.0494, 0.7784, 0.8946], ["H", "2i", 0.0237, 0.158, 0.4947], ["H", "2i", 0.0496, 0.3748, 0.0685], ["H", "2i", 0.061, 0.1443, 0.8178], ["H", "2i", 0.1834, 0.8973, 0.5851], ["H", "2i", 0.1771, 0.3882, 0.4301], ["H", "2i", 0.198, 0.1234, 0.9488], ["H", "2i", 0.3057, 0.4474, 0.5315], ["H", "2i", 0.3392, 0.924, 0.1303], ["H", "2i", 0.3563, 0.0315, 0.6863], ["H", "2i", 0.4691, 0.9547, 0.8825], ["H", "2i", 0.471, 0.6261, 0.5559], ["O", "2i", 0.0262, 0.0598, 0.2386], ["O", "2i", 0.228, 0.0625, 0.3912], ["O", "2i", 0.2934, 0.7399, 0.3502], ["O", "2i", 0.3455, 0.2436, 0.5641], ["N", "2i", 0.0507, 0.689, 0.9492], ["N", "2i", 0.2072, 0.5009, 0.7239], ["N", "2i", 0.2564, 0.5093, 0.0859], ["N", "2i", 0.2648, 0.2872, 0.8257], ["N", "2i", 0.3832, 0.7209, 0.05], ["Cl", "2i", 0.4481, 0.2906, 0.2374]], "relaxed_in": "r²SCAN+rVV10", "starting_structure": "a measured one from the Crystallography Open Database"}, "values": {"r²SCAN_gap_without_the_coupling_eV": 3.04, "r²SCAN_gap_with_the_coupling_eV": 3.04, "valence_top_at": "zone-boundary point k = (0, 0, 0.5)", "conduction_bottom_at": "zone-boundary point k = (0.5, 0, 0)", "valence_spin_splitting_meV": 0, "valence_spin_splitting_coefficient_α_eV_Å": 0, "conduction_spin_splitting_meV": 0, "conduction_spin_splitting_coefficient_α_eV_Å": 0}, "ground_state": {"method": "r²SCAN+rVV10", "program": "dft", "energy_above_hull_meV_per_atom": 235, "magnetic_order": "none"}, "notes_on_the_results": {"notes": ["Without the coupling, neither edge is a threefold level that lies clear of the other bands, so no split-off energy is given.", "The remaining notes are on the crystal's structure and ground state.", "Its volume ends 8% smaller than in the measured structure from which it began. The calculation leaves out thermal and zero-point expansion."]}, "run_times": {"this_property": ["r²SCAN single point, 2 runs (72 atoms): 12 s (16 k-points) and 46 s (84 k-points) on 16 vCPUs (Intel Xeon).", "r²SCAN single point with band energies, 3 runs (72 atoms, 16 k-points): from 23 s (bands at 15 k-points) to 58 s (bands at 82 k-points) on 16 vCPUs (Intel Xeon), summing to 1.8 min.", "r²SCAN+SOC single point with band energies (72 atoms, 16 k-points, with a search for the band edges over many further k-points): 50 s on 16 vCPUs (Intel Xeon).", "Together these used 58 vCPU-minutes."]}}